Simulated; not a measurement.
{"formula": "GeSbS", "space_group": "Pnna", "property": "lattice thermal conductivity", "of": {"temperature_K": 600}, "method": {"name": "the phonons' Boltzmann equation with three-phonon, four-phonon and isotope scattering, and wave-like tunnelling between branches, on forces from r²SCAN+rVV10", "program": "The DFT code, phono3py 4.13 and FourPhonon 1.3, with our own scripts for the force constants", "known_error": "In our test of r²SCAN+rVV10 near 300 K on 14 crystals of layers or chains, and none of molecules, it was typically a factor of 1.4 from the measured value, and mostly too high."}, "notes": ["The crystal is taken as perfectly ordered, and any mixing of its elements on one kind of site, as in a solid solution, would usually lower the conductivity, and greatly if their masses differ widely.", "The conductivity is a mean over directions, for the perfect lattice as it is at 0 K, whether or not that survives to this temperature.", "The force constants were fitted to the forces in 58 randomly displaced supercells, with Born charges found by perturbation theory with r²SCAN.", "Across weak bonds the value is the least sure: in three layered crystals, other random supercells moved it by 11 to 24%, and the ratio of the best direction to the worst by up to 37%.", "The strongest bonds set the cubic forces' share, which says little of a loosely held atom.", "The carriers' medians are weighted by the heat that each mode carries, and that of the free path needn't be the product of the other two. These medians follow whichever modes still carry the heat, so more scattering can raise them.", "The carriers' speed along a direction is only its part that way, and the figures that name no direction are of the mean.", "Branches are counted from the lowest at each wavevector.", "The phonons' mesh has 275 wavevectors, and a listed mode's share of the heat is that of all its equivalent wavevectors together. The modes nearest Γ also stand for the longer waves that the mesh misses, so their shares, and those of the lowest frequencies, depend on the mesh. The four-phonon rates are sampled at random, so the lifetime and share of a mode that is scattered mostly that way can be far off.", "Tunnelling between branches is in the conductivity, and is left out of the shares of the heat and of the medians.", "An element's sites are numbered in the order in which the structure lists them.", "Wavevectors q are in the reciprocal axes of the conventional cell.", "The values leave out spin–orbit coupling.", "The remaining notes are on the crystal's structure and ground state.", "The gap in r²SCAN+rVV10 is typically 20 to 30% too narrow, by our tests."], "caution": "Some of these results are doubtful; see the notes after them.", "values": {"conductivity_W_per_m_K": 1.1, "conductivity_by_axis_W_per_m_K": {"a": 1.6, "b": 1.5, "c": 0.35}, "isotopically_pure_conductivity_W_per_m_K": 1.2, "conductivity_in_100_nm_grains_W_per_m_K": 0.81, "conductivity_by_axis_within_one_100_nm_grain_W_per_m_K": {"a": 1.1, "b": 1.1, "c": 0.22}, "frequency_below_which_heat_is_carried_in_100_nm_grains_cm-1": {"50%": 32, "90%": 88}, "percent_of_heat_by_the_lowest_three_branches_in_100_nm_grains": 47, "lattice_thermal_diffusivity_mm2_per_s": 0.81, "isochoric_heat_capacity_MJ_per_m3_K": 1.41, "heat_carriers": {"median_free_path_nm": 31, "median_speed_km_per_s": 1.5, "median_lifetime_ps": 17, "percent_of_heat_capacity_that_carries_half_the_heat": 0.58}, "heat_carriers_along_the_best_direction": {"median_speed_km_per_s": 1.6, "median_lifetime_ps": 17, "percent_of_heat_capacity_that_carries_half_the_heat": 0.31}, "heat_carriers_along_the_worst_direction": {"median_speed_km_per_s": 1.0, "median_lifetime_ps": 51, "percent_of_heat_capacity_that_carries_half_the_heat": 0.06}, "frequency_below_which_heat_is_carried_cm-1": {"50%": 23, "90%": 69}, "percent_of_heat_by_frequency_cm-1": {"0 to 20": 35, "20 to 40": 39, "40 to 60": 13, "60 to 80": 5, "80 to 100": 3, "100 to 120": 2, "over 120": 4}, "percent_of_heat_by_branch": {"1": 13, "2": 26, "3": 23, "4": 3, "5": 5, "6": 5, "7 to 72": 25}, "modes_that_carry_the_most_heat": [{"branch": 3, "at": "q = (1/11, 0, 0)", "equivalent_wavevectors": 2, "frequency_cm-1": 20, "speed_km_per_s": 3.4, "lifetime_ps": 73, "percent_of_heat": 6.5}, {"branch": 2, "at": "q = (1/11, 0, 1/5)", "equivalent_wavevectors": 4, "frequency_cm-1": 16, "speed_km_per_s": 2.4, "lifetime_ps": 49, "percent_of_heat": 3.5}, {"branch": 3, "at": "q = (1/11, 0, 1/5)", "equivalent_wavevectors": 4, "frequency_cm-1": 21, "speed_km_per_s": 2.8, "lifetime_ps": 33, "percent_of_heat": 3.4}, {"branch": 2, "at": "q = (0, 1/5, 0)", "equivalent_wavevectors": 2, "frequency_cm-1": 18, "speed_km_per_s": 2.6, "lifetime_ps": 51, "percent_of_heat": 3.1}, {"branch": 2, "at": "q = (1/11, 1/5, 1/5)", "equivalent_wavevectors": 8, "frequency_cm-1": 15, "speed_km_per_s": 1.5, "lifetime_ps": 56, "percent_of_heat": 3.1}, {"branch": 2, "at": "q = (0, 1/5, 1/5)", "equivalent_wavevectors": 4, "frequency_cm-1": 18, "speed_km_per_s": 2.4, "lifetime_ps": 37, "percent_of_heat": 2.9}, {"branch": 2, "at": "q = (1/11, 1/5, 0)", "equivalent_wavevectors": 4, "frequency_cm-1": 14, "speed_km_per_s": 1.6, "lifetime_ps": 84, "percent_of_heat": 2.8}, {"branch": 3, "at": "q = (0, 1/5, 0)", "equivalent_wavevectors": 2, "frequency_cm-1": 22, "speed_km_per_s": 2.9, "lifetime_ps": 37, "percent_of_heat": 2.8}], "heat_capacity_weighted_anharmonic_linewidth_percent_of_frequency": 3.1, "that_linewidth_without_four_phonon_scattering_percent": 1.3, "cubic_forces_at_classical_thermal_displacements_percent_of_harmonic": 23, "four_phonon_percent_of_heat_carrying_phonons_scattering": 21, "tunnelling_percent_of_conductivity": 10}, "structure": {"cell": {"a": 5.291, "b": 10.404, "c": 12.58}, "sites": [["Ge", "4c", 0.25, 0, 0.2489], ["Ge", "4d", 0.6685, 0.25, 0.25], ["Sb", "8e", 0.0779, 0.6053, 0.8856], ["S", "8e", 0.077, 0.6405, 0.3646]], "relaxed_in": "r²SCAN+rVV10", "starting_structure": "a guess, made by putting other elements into a known structure and scaling its cell"}, "ground_state": {"method": "r²SCAN+rVV10", "program": "dft", "energy_above_hull_meV_per_atom": 15, "magnetic_order": "none"}, "notes_on_the_results": {"notes": ["The conductivity would be 29% higher without four-phonon scattering, and 1% lower in the relaxation-time approximation.", "Our own correction for the longest sound waves, which phono3py's mesh samples poorly, gives 14% of the conductivity.", "The grains' walls are taken to scatter every phonon. The conductivity in grains includes 0.11 W/(m K) of tunnelling, which was calculated again with the walls' scattering added to the modes' widths. The values by axis within one grain include tunnelling.", "Tunnelling isn't calculated again for the mean values without four-phonon scattering and with one isotope of each element, but is held at 0.11 W/(m K).", "By the fitted force constants, the lowest optical mode at Γ is 21 cm⁻¹, moving the atoms mostly along b, with 45% of its kinetic energy on Sb, 37% on Ge (20% on Ge2 and 17% on Ge1) and 18% on S; and the lowest mode of the waves that double the cell, at q = (0, 0, 1/2), is 11 cm⁻¹, with 53% of its kinetic energy on Sb, 32% on Ge (16% on Ge1 and 16% on Ge2) and 15% on S. Under 40 cm⁻¹ the fit can be off by tens of cm⁻¹, and can hide a weak instability. A mode can be low because its atoms are heavy, so these shares needn't show which atom is held most loosely.", "In its harmonic spectrum, by frozen waves, a mode at Γ or on the zone's boundary is too soft, beside the calculation's noise, to be sure of its frequency or that it's real."]}, "run_times": {"this_property": ["Drawing of randomly displaced supercells: 2 s on 4 vCPUs (Intel Xeon).", "r²SCAN+rVV10 single point, 62 runs: from 15 s (72 atoms, 3 k-points) to 70 s (120 atoms, 2×2×2 k-mesh) on 16 vCPUs (AMD EPYC), summing to 34 min.", "r²SCAN DFPT permittivity and Born charges with their ground state (24 atoms, 24 k-points, 128-point k-mesh for the density and further k-points of its own for the field's response): 3.2 min on 16 vCPUs (AMD EPYC).", "phono3py and FourPhonon, phonon Boltzmann transport with three-phonon scattering and randomly sampled four-phonon processes, after a fit of force constants to given forces (24 atoms, 275 three-phonon q-points): 3.3 min on 16 vCPUs (AMD EPYC).", "Together these used 11 vCPU-hours."]}}